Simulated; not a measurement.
{"formula": "BaBe2CdH8", "space_group": "P-3m1", "property": "spin–orbit splittings at the band edges", "method": {"name": "r²SCAN with spin–orbit coupling", "program": "dft", "known_error": "In our tests on 11 semiconductors with no atom heavier than tellurium, r²SCAN's split-off energies were typically 5% under the measured ones (in Carrier and Wei, arXiv:cond-mat/0403409), while its gaps are usually too narrow, and its spin splittings have had only one test against measurement (Sakano et al., arXiv:1205.3005)."}, "notes": ["The bands, and so the gap, were made self-consistent with spin–orbit coupling, with no atom moved.", "The crystal has an inversion, which with time reversal keeps every level twofold, so no band's spins are split.", "Coordinates of k are in the reciprocal axes of the conventional cell.", "The remaining notes are on the crystal's structure and ground state.", "The gap in r²SCAN is typically 20 to 30% too narrow, by our tests."], "structure": {"cell": {"a": 4.905, "c": 7.23}, "sites": [["Ba", "1a", 0, 0, 0], ["Be", "2d", "1/3", "2/3", 0.2566], ["Cd", "1b", 0, 0, 0.5], ["H", "2d", "1/3", "2/3", 0.0561], ["H", "6i", 0.1724, 0.8276, 0.3166]], "relaxed_in": "r²SCAN", "starting_structure": "a calculated one from the Alexandria database"}, "values": {"r²SCAN_gap_without_the_coupling_eV": 3.87, "r²SCAN_gap_with_the_coupling_eV": 3.86, "valence_top_at": "A", "conduction_bottom_at": "near k = (0.19, 0, 0.44)", "valence_spin_splitting_meV": 0, "valence_spin_splitting_coefficient_α_eV_Å": 0, "conduction_spin_splitting_meV": 0, "conduction_spin_splitting_coefficient_α_eV_Å": 0}, "ground_state": {"method": "r²SCAN", "program": "dft", "energy_above_hull_meV_per_atom": 84, "magnetic_order": "none"}, "notes_on_the_results": {"notes": ["Without the coupling, neither edge is a threefold level that lies clear of the other bands, so no split-off energy is given."]}, "run_times": {"this_property": ["r²SCAN+SOC single point with band energies (12 atoms, 72 k-points, with a search for the band edges over many further k-points): 11 s on 16 vCPUs (Intel Xeon)."]}}